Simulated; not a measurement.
{"formula": "SrCaNi8Sn4", "space_group": "I422", "property": "optical response and colour of a metal", "method": {"name": "r²SCAN", "program": "dft", "known_error": "In our tests on 21 metals, its reflectance near 633 nm missed the measured one by 4 percentage points in the median, but by 19 to 28 in copper, TiN and AuAl₂, and in an earlier test by 38 in VN."}, "notes": ["The spectrum is that of independent particles, without local fields or spin–orbit coupling. The free electrons' damping isn't calculated, but taken as 0.1 eV. The transitions between bands are smeared by 0.1 eV, and their lifetimes, which would smooth peaks and dips, are left out.", "A reflectance is a flat surface's at normal incidence, and the colour is that of its mirror reflection in daylight. They and ε are means over polarisations. The film is free-standing and has that mean ε, and the sunlight is AM1.5G. The sphere is far smaller than the wavelength, and a value for a range is a mean over photon energy. The dip is the lowest clear local minimum from 390 to 750 nm, and its place is only rough.", "The lowest plasmon is taken as the first energy at which ε₁ rises through zero with an ε₂ under 2, or under 5 if that zero is sharp. The strongest peak of energy loss can lie far higher. Over 8 eV ε₁ often grazes zero, so the plasmon can be many eV wide, and another zero could have counted. Its energy hasn't been tested against measurement."], "values": {"unscreened_plasma_energy_of_free_electrons_eV": 3.33, "least_unscreened_plasma_energy_over_polarisations_eV": 3.0, "polarisation_of_plasmon_and_onset": "along c", "lowest_plasmon_eV": 13.55, "interband_onset_eV": null, "reflectance_percent": {"450 nm": 37, "550 nm": 39, "633 nm": 43, "650 nm": 45}, "permittivity_at_633_nm": {"ε1": -1.2, "ε2": 9.3}, "dip_in_reflectance": {"wavelength_nm": 460, "reflectance_percent": 37}, "interband_ε2": {"0.5 eV": 66, "0.75 eV": 41, "1 eV": 28, "1.25 eV": 21, "1.5 eV": 16, "2 eV": 9.1, "3 eV": 11, "5 eV": 7.9}, "plasmonic_quality_−ε1/ε2_at_633_nm": 0.13, "colour_CIELAB": {"L*": 69, "a*": 2, "b*": 3, "C*": 3}, "sunlight_absorbed_by_an_opaque_piece_percent": 45, "daylight_through_a_10_nm_film_percent": 42, "width_of_hyperbolic_range_eV": 0.0, "absorption_of_a_small_sphere_in_water_um2_per_um3": {"400 to 700 nm": 21, "700 to 1350 nm": 7.8}, "mean_interband_ε2_from_800_to_2500_nm": 32}, "structure": {"cell": {"a": 7.749, "c": 7.739}, "sites": [["Sr", "2a", 0, 0, 0], ["Ca", "2b", 0, 0, 0.5], ["Ni", "16k", 0.1349, 0.3606, 0.587], ["Sn", "8j", 0.3405, 0.8405, 0.25]], "relaxed_in": "r²SCAN", "starting_structure": "a calculated one from the Materials Project"}, "ground_state": {"method": "r²SCAN", "program": "dft", "energy_above_hull_meV_per_atom": 10, "magnetic_order": "none"}, "notes_on_the_results": {"notes": ["The free electrons' plasma energy is 3.33 eV (3.0 across c and 3.9 along c). The plasmon is given for light polarised along c, where the crystal conducts best. That polarisation's ε₁ first rises through zero at 1.92 eV, but with an ε₂ of 6.4 that is too damped to count as a plasmon. The lowest zero that is sharp, or has little loss, is the plasmon at 13.55 eV.", "For light polarised along c, the ε₂ of the transitions between bands is already over 1 at 0.3 eV, the lowest energy that is looked at, so no onset is given. A clear window, in which it stays under 1 just above the plasmon, is looked for only where the plasmon lies under 5 eV.", "At 633 nm, by axis, ε is −2.2 + 11i across c and 0.93 + 6.7i along c. Depending on the polarisation, it reflects 48% across c and 33% along c, a contrast of 15 points.", "The absorption of a small sphere of it in water has no strong, clear peak between 0.5 and 5 eV, but rises to 60 μm² per μm³ by 5 eV. The sphere's plasmon needs ε₁ near −3.5 and a small ε₂.", "From 3.35 eV to 4.00 eV, ε₁ is negative for one polarisation and positive for another, and that is the widest of several such stretches. But to count as hyperbolic it has to be larger in size than ε₂ in both, and no such range is 0.05 eV wide. Within that stretch it comes nearest at 3.84 eV, where ε is 1.6 + 11i across c and −0.82 + 8.6i along c."]}, "run_times": {"this_property": ["r²SCAN single point with independent-particle optics (14 atoms, 256 k-points, 232 bands, k·p interpolation between the k-points): 3.6 min on 4 vCPUs (AMD EPYC)."]}}